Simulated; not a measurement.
{"formula": "ScCoSn2", "space_group": "Cmcm", "property": "magnetic ground state among collinear orders", "method": {"name": "r²SCAN", "program": "dft", "known_error": "On metals of V to Ni other than oxides and halides in our tests, it told rightly whether a magnet has a net moment or is an antiferromagnet in 82 of 96, made strong magnets' net moments 14% too large on average, and gave moments to 13 of 22 that have no magnetic order. Its competing phases and elements may have used any of our builds. Put on one zero, their energies agreed within 0.13 meV per atom in nine of ten, but about one magnetic run in fifty ended in another state."}, "notes": ["The moments are spins alone, and a site's is that within a sphere whose radius is about 0.4 of its atom's shortest bond.", "The values with spin–orbit coupling rest on a further run, with no atom moved and the spins started along c. All the others leave it out.", "The polarisation is averaged over about 0.1 eV.", "Moments that are too large can reverse the polarisation's sign, as they do in iron.", "r²SCAN puts the magnetic metals Cr, Fe and Co too low in energy beside many of their compounds, so one that has been made can seem unstable, most of all where that element is among its competing phases. r²SCAN puts grey tin, the reference for Sn, about 0.1 eV per atom too far below white tin, the metal (against the real difference in Mehl et al., arXiv:2010.07168). So a metal's formation energy can be about 0.1 eV too high for each Sn atom, as our fit to measured intermetallics also finds, with a wide scatter. That changes its energy above the hull only where elemental Sn is a competing phase.", "In our tests r²SCAN made most magnetic metals' net moments too large, a few by over half. A weak moment can be several times too large, and even a large one may not be real."], "caution": "Some of these results are doubtful; see the notes after them.", "values": {"magnetic_order": "ferromagnetic", "kind_of_order_is_decided_in_this_method": false, "net_moment_μB_per_formula_unit": 0.4, "magnetisation_T": 0.061, "site_moments_μB": {"Co": 0.47}, "spin_polarisation_at_fermi_level_percent": 30, "with_spin_orbit": {"sizes_of_spin_moments_μB": {"Co": 0.41}, "net_spin_moment_μB_per_formula_unit": 0.32}, "without_it_on_the_same_k_points": {"sizes_of_spin_moments_μB": {"Co": 0.42}, "net_spin_moment_μB_per_formula_unit": 0.32}, "list_of_orders": [{"order": "parallel spins", "energy_meV_per_magnetic_atom": 0}, {"order": "spins opposed in none of the Co–Co pairs at 4.14 Å, all at 4.21 Å and all at 5.59 Å (0.6 μB on Co)", "energy_meV_per_magnetic_atom": 2.5}, {"order": "spins opposed in all of the Co–Co pairs at 4.14 Å, half at 4.21 Å and half at 5.59 Å (0.6 μB on Co)", "energy_meV_per_magnetic_atom": 3.1}, {"order": "spins opposed in half of the Co–Co pairs at 4.14 Å, 1/4 at 4.21 Å and 1/4 at 5.59 Å", "energy_meV_per_magnetic_atom": 3.2}]}, "structure": {"cell": {"a": 4.136, "b": 10.395, "c": 7.069}, "sites": [["Sc", "4c", 0, 0.0664, 0.25], ["Co", "4c", 0, 0.7968, 0.25], ["Sn", "8f", 0, 0.3593, 0.0414]], "relaxed_in": "r²SCAN", "starting_structure": "a calculated one from the Alexandria database"}, "ground_state": {"method": "r²SCAN", "program": "dft", "energy_above_hull_meV_per_atom": 65}, "notes_on_the_results": {"notes": ["By their coarse meshes of k-points, the list's energies can be several meV off.", "The magnetic order is undecided, since the lowest states are too close to rank with confidence. One of them has opposed spins and no net moment, and the values are for another. DFT often gives a metal weak moments that the real one lacks, so this one's may not be real.", "This is the lowest state found from 12 collinear starts. The list's distances and energies, per Co, are from rougher runs with fewer k-points, on the structure relaxed from parallel spins. With the full k-points, and relaxed only where that promised a gain, the best other state lies 2.6 meV per Co higher. The list leaves out further states, from +6.0 up."]}}